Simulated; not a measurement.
{"formula": "Sr2Co2O5", "space_group": "Ima2", "property": "magnetic ground state among collinear orders", "method": {"name": "r²SCAN+U (U = 2.3 eV on Co)", "program": "dft", "known_error": "On oxides and halides with a U in our tests, it told rightly whether a magnet has a net moment or is an antiferromagnet in 158 of 184, missed measured ordered moments by 0.3 μB on average, and gave an order to 10 of 11 that really have none."}, "notes": ["The moments are spins alone, and a site's is that within a sphere whose radius is about 0.4 of its atom's shortest bond.", "A label such as Co1 counts that element's sites, in the structure's order.", "The polarisation is averaged over about 0.1 eV.", "Moments that are too large can reverse the polarisation's sign, as they do in iron.", "A real form can lie above another if it is made at high pressure or temperature. DFT can also misrank two forms, as r²SCAN puts rutile above anatase, and hcp Co above bcc."], "caution": "Some of these results are doubtful; see the notes after them.", "structure": {"cell": {"a": 16.097, "b": 5.471, "c": 5.367}, "sites": [["Sr", "8c", 0.1098, 0.0094, 0], ["Co", "4a", 0, 0, 0.4979], ["Co", "4b", 0.25, 0.5624, 0.0354], ["O", "4b", 0.25, 0.6185, 0.3901], ["O", "8c", 0.0043, 0.7486, 0.2494], ["O", "8c", 0.1436, 0.0311, 0.4878]], "relaxed_in": "r²SCAN+U (U = 2.3 eV on Co)", "starting_structure": "a measured one from the Crystallography Open Database"}, "values": {"magnetic_order": "ferrimagnetic", "kind_of_order_is_decided_in_this_method": false, "net_moment_μB_per_formula_unit": 1.59, "magnetisation_T": 0.16, "site_moments_μB": {"Co1": -2.05, "Co2": 2.68, "O1": 0.26, "O2": 0.04, "O3": 0.2}, "spin_polarisation_at_fermi_level_percent": 77, "list_of_orders": [{"order": "the ground state's order (spins opposed in none of the Co2–Co2 pairs at 3.38 Å, none of the Co1–Co1 pairs at 3.84 Å and all of the Co1–Co2 pairs at 4.05 Å)", "energy_meV_per_magnetic_atom": -22}, {"order": "spins opposed in all of the Co2–Co2 pairs at 3.38 Å, none of the Co1–Co1 pairs at 3.84 Å and half of the Co1–Co2 pairs at 4.05 Å", "energy_meV_per_magnetic_atom": -17.5}, {"order": "spins opposed in none of the Co2–Co2 pairs at 3.38 Å, none of the Co1–Co1 pairs at 3.84 Å and half of the Co1–Co2 pairs at 4.05 Å", "energy_meV_per_magnetic_atom": -11.7}, {"order": "parallel spins", "energy_meV_per_magnetic_atom": 0}, {"order": "spins opposed in all of the Co2–Co2 pairs at 3.38 Å, all of the Co1–Co1 pairs at 3.84 Å and all of the Co1–Co2 pairs at 4.05 Å", "energy_meV_per_magnetic_atom": 66}]}, "measured": ["The measured magnetic order is antiferromagnetic, in a G-type pattern, at 10 K, by neutron diffraction, on a powder (Muñoz et al., Physical Review B, 2008).", "The measured ordered moment of its Co atoms is 3.12 ± 0.13 μB, the larger of two, on the octahedral site, at 10 K, by neutron diffraction, on a powder (Muñoz et al., Physical Review B, 2008).", "A real order can be non-collinear, or repeat over a longer distance than any of the few arrangements that are calculated.", "An ordered moment that is measured by neutrons includes the orbital part, and in an antiferromagnet is lowered by zero-point fluctuations of the spins, while a calculated one is the spin within a sphere."], "ground_state": {"method": "r²SCAN+U", "program": "dft", "energy_above_hull_meV_per_atom": 28}, "notes_on_the_results": {"notes": ["By their coarse meshes of k-points, the list's energies can be several meV off.", "Another structure of this formula, one from the Materials Project in space group Pnma, lies 26 meV per atom below the crystal.", "The magnetic order is undecided, since the lowest states are too close to rank with confidence. One of them has a net moment of 2.0 μB per formula unit, and the values are for another. Spins are parallel out to 3.83 Å, and opposed in all of the Co1–Co2 pairs at 4.04 Å and in none of the Co2–Co2 pairs at 4.35 Å. The pairs that O bridges at over 140° are Co–O–Co at 3.83 Å (176°), all parallel; and Co–O–Co at 4.04 Å (157°), all opposed.", "This is the lowest state found from 11 collinear starts. The list's distances and energies, per Co, are from rougher runs with fewer k-points, on the structure relaxed from parallel spins. With the two compared states relaxed and with the full k-points, this state lies 25 meV per Co below parallel spins. The list leaves out further states, from +4.8 up.", "The electrons with a U may settle in several states, and this is the lowest that a search found in this cell.", "It isn't a half-metal: the majority spin has a gap of 1.95 eV, but the Fermi level lies 0.09 eV below it.", "The crystal comes out as a metal with its U, which suits insulators: a U favours moments, and an order of charges or orbitals that would open a gap can be missed."]}}